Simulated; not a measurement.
{"formula": "HfTiRh2", "space_group": "Cmcm", "property": "plasma frequency and Fermi velocity", "method": {"name": "r²SCAN", "program": "The DFT code and BoltzTraP2 26.3.1", "known_error": "In our tests on 28 metals, its plasma frequencies missed the measured ones by 13% in the median and were mostly too high, most of all in the magnets Fe and FeSn, at 1.7 and 2.6 times the measured."}, "notes": ["BoltzTraP2 interpolated the bands from 14059 irreducible k-points. The sums over the Fermi surface are at 300 K, without spin–orbit coupling. The plasma frequency is Drude's, unscreened. All electrons are taken to have one mean free path λ, which isn't calculated. Correlations that make electrons heavier are left out."], "structure": {"cell": {"a": 5.98, "b": 9.607, "c": 4.478}, "sites": [["Hf", "4c", 0, 0.1407, 0.25], ["Ti", "4c", 0, 0.6277, 0.25], ["Rh", "8g", 0.2439, 0.3969, 0.25]], "relaxed_in": "r²SCAN", "starting_structure": "a calculated one from the Alexandria database"}, "values": {"plasma_frequency_eV": 4.4, "rms_fermi_velocity_1e5_m_per_s": 3.92, "resistivity_times_mean_free_path_1e-16_ohm_m2": 10.8, "lowest_plasma_frequency_eV": 3.96, "highest_plasma_frequency_eV": 4.97, "resistivity_times_mean_free_path_along_best_axis_1e-16_ohm_m2": 8.36, "resistivity_times_mean_free_path_along_worst_axis_1e-16_ohm_m2": 12.9}, "ground_state": {"method": "r²SCAN", "program": "dft", "energy_above_hull_meV_per_atom": 67, "magnetic_order": "none"}, "notes_on_the_results": {"notes": ["The plasma frequency is 4.97 eV along c, 4.20 along a and 3.96 along b, with a root mean square of 4.40. On their own k-mesh, these sums have 0.77 states per eV and atom at the Fermi level.", "The resistivity times λ is 8.36 × 10⁻¹⁶ Ω m² along c, 12.3 along a and 12.9 along b, with a harmonic mean of 10.8."]}, "run_times": {"this_property": ["r²SCAN single point with band energies (8 atoms, 360 k-points, bands at 105 k-points): 25 s on 4 vCPUs (Intel Xeon).", "r²SCAN single point with band energies, 24 runs (8 atoms, 360 k-points): from 11 s to 47 s (both of those: bands at 320 k-points) on 16 vCPUs, summing to 8.8 min.", "BoltzTraP2, band interpolation and Boltzmann transport, 4 runs (8 atoms, 8 bands): from 6 s (105 irreducible k-points) to 22 s (1,793 irreducible k-points) on 4 vCPUs (AMD EPYC), summing to 42 s.", "BoltzTraP2, band interpolation and Boltzmann transport, 2 runs (8 atoms, 8 bands): 83 s (4,992 irreducible k-points) and 13 min (14,059 irreducible k-points) on 32 vCPUs (AMD EPYC).", "Together these used 9.9 vCPU-hours."]}}